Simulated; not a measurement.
{"formula": "Ca8Pt2In", "space_group": "C2/m", "property": "orbital make-up of the electronic states", "method": {"name": "r²SCAN, with Löwdin's projections of the states", "program": "our DFT code", "known_error": "In our tests on 61 crystals, our DFT code and VASP agreed within 0.05 eV on a centre and 1 point on a share nine times in ten, but another choice of orbitals often changes a share by 10 to 60% of itself, and typically moves a centre by 0.1 eV, or by 0.3 for an early metal's d and 0.7 for a metal's p."}, "notes": ["Our DFT code projects the states on free atoms' orbitals, made orthogonal by Löwdin's method, and our own script averages over energy, so counts and shares are approximate.", "A shell's centre is the mean energy of the middle 80% of its filled states, over all its element's atoms, and its marks are the means around their 10% and 90% points. Its count includes its share of the bonds, so a formally empty shell has one too.", "Energies are from the Fermi level, and states are counted down to −12 eV, or −17 for In 5s and In 5p. A shell may have gaps between its marks, so its centre is a mean and needn't be a level. Weight in a distant band can pull a mark far out, and the centre too.", "Densities of states are of both spins, and are converged to about 5%, except beside narrow peaks and in dips. Those at the Fermi level are averaged over about 0.1 eV, so beside a steep edge they take in its tail.", "The rest of the states lies in shells that aren't named, such as most elements' outer s, or in no orbital, as between the atoms. Most metals' empty p shells aren't projected on, so their neighbours' counts and shares take in part of that weight.", "The empty d shell of Ca is projected on for the shares, and not for the counts.", "The d shell of Ca is wide enough to take in part of the neighbours' states, so its weight at the Fermi level can be too high.", "These states are calculated without spin–orbit coupling, which would split In 5p and Pt 5d."], "values": {"filled_shells": {"Pt 5d": {"electrons_per_atom": 9.5, "centre_eV": -3.1, "lower_mark_eV": -3.3, "upper_mark_eV": -2.9}, "In 5s": {"electrons_per_atom": 1.7, "centre_eV": -5.11, "lower_mark_eV": -5.7, "upper_mark_eV": -2.4}, "In 5p": {"electrons_per_atom": 3.7, "centre_eV": -1.12, "lower_mark_eV": -2.2, "upper_mark_eV": -0.2}}, "states_at_the_fermi_level_per_eV_per_atom": 0.61, "mean_states_per_eV_per_atom_in_ranges_from_the_fermi_level": {"−1.5 to 0 eV": 0.51, "−0.3 to 0 eV": 0.74, "0 to 0.3 eV": 0.55, "0 to 1.5 eV": 0.82}, "shares_at_the_fermi_level_percent": {"Ca 3d": 53, "In 5p": 17, "Pt 5d": 2, "the rest": 28}, "states_at_the_fermi_level_per_eV_per_atom_of_its_element": {"Ca 3d": 0.45, "Pt 5d": 0.069, "In 5s": 0.019, "In 5p": 1.13}}, "structure": {"cell": {"a": 9.149, "b": 13.43, "c": 5.679, "beta": 103.34}, "sites": [["Ca", "4g", 0, 0.2461, 0], ["Ca", "4i", 0.3779, 0, 0.2014], ["Ca", "8j", 0.1932, 0.1335, 0.5784], ["Pt", "4h", 0, 0.3164, 0.5], ["In", "2a", 0, 0, 0]], "relaxed_in": "r²SCAN", "starting_structure": "a calculated one from the Alexandria database"}, "ground_state": {"method": "r²SCAN", "program": "our DFT code", "energy_above_hull_meV_per_atom": 57, "magnetic_order": "none"}, "notes_on_the_results": {"notes": ["Within 1.5 eV of the Fermi level the density of states, per eV and atom and averaged over about 0.1 eV, is highest (1.16) at the upper end of that range. Within 1.5 eV of the Fermi level it is lowest (0.31) at −1.30 eV."]}, "run_times": {"this_property": ["Our DFT code, r²SCAN single point with density of states, 2 runs (11 atoms, 175 k-points, 972-point k-mesh for the density of states): 50 s each on 16 vCPUs (AMD EPYC).", "Of these, the runs added for the analysis of the shells (methods run: r²SCAN) used 13 vCPU-minutes.", "Of these, the runs added for the analysis of the Fermi level (methods run: r²SCAN) used 13 vCPU-minutes.", "A calculation may also rest on runs that weren't added for it."]}}